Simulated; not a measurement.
{"material": "amorphous Si₇₂C₂₈ at 2.301 g/cm³", "nominal_atomic_percent": {"C": 28.0, "Si": 72.0}, "how_its_cells_were_made": "Learned potentials (NEPs) cooled 6 melts of about 100 atoms (starting temperature 2900 to 3200 K) at 6.5 to 27 K/ps, at the stated density. Of several coolings of each, the amorphous one of lowest energy was annealed by the learned potential PET-MAD. The amorphous ones were 5 from the NEP fitted to PBEsol. VASP, in r²SCAN+rVV10 without spin, then relaxed each glass's atoms at 0 K. Springs hindered gas molecules from forming while it was hot. The density is an input. So fast a quench leaves far more dangling bonds than a real film has, and the composition may really crystallise or unmix.", "remarks": ["Some of these results are doubtful; see the notes after them."], "cell": "Number 4 of 5. One cell's values scatter about the glass's.", "atoms_in_the_cell": {"C": 28, "Si": 72}, "structure": {"method": "A learned potential's quench, last relaxed in r²SCAN+rVV10 by our DFT code.", "cubic_cell_side_angstrom": 11.939, "positions_angstrom": {"C": [[8.94, 11.93, 0.99], [7.99, 2.71, 1.78], [10.65, 11.4, 6.1], [9.18, 5.28, 3.1], [9.31, 0.91, 3.85], [6.2, 6.92, 7.48], [11.65, 11.22, 2.17], [8.22, 7.7, 1.51], [0.14, 7.09, 8.91], [6.03, 0.25, 0.01], [7.24, 3.13, 4.56], [7.58, 4.6, 9.03], [9.19, 7.05, 8.43], [8.52, 2.18, 10.83], [9.79, 8.41, 5.98], [10.64, 3.11, 1.05], [10.11, 7.28, 11.3], [6.31, 5.19, 2.35], [4.36, 2.94, 3.34], [10.43, 4.56, 10.03], [9.03, 9.77, 3.1], [8.26, 4.93, 0.13], [6.42, 0.36, 3.12], [8.43, 5.36, 6.06], [6.88, 7.15, 10.58], [5.11, 5.62, 4.91], [7.29, 7.62, 4.41], [7.71, 10.6, 5.52]], "Si": [[2.69, 6.44, 2.18], [3.82, 7.16, 9.87], [0.9, 5.16, 3.37], [7.18, 0.05, 8.63], [10.79, 6.29, 2.83], [5.75, 4.36, 9.39], [11.93, 5.85, 7.37], [1.33, 7.8, 0.58], [6.1, 10.97, 4.57], [7.45, 10.15, 7.32], [4.74, 1.15, 2.76], [1.6, 5.9, 5.64], [11.78, 0.92, 6.19], [8.84, 4.21, 4.62], [0.94, 0.63, 2.37], [7.45, 2.19, 6.25], [9.18, 1.83, 0.64], [0.95, 2.18, 10.63], [11.64, 9.02, 8.74], [4.67, 5.89, 8.01], [3.24, 2.56, 11.09], [5.74, 8.68, 10.17], [9.92, 8.4, 2.19], [9.85, 11.45, 2.62], [8.98, 0.07, 5.51], [5.78, 4.18, 3.85], [7.1, 11.58, 1.44], [1.87, 0.36, 0.13], [7.42, 9.32, 2.04], [3.33, 2.82, 4.88], [1.92, 9.99, 9.1], [6.64, 10.9, 10.64], [9.32, 8.82, 7.85], [10.47, 6.45, 9.7], [8.54, 9.05, 4.75], [7.69, 6.47, 2.85], [11.49, 1.67, 8.58], [9.24, 0.87, 9.62], [4.32, 3.17, 1.27], [8.32, 6.83, 11.82], [5.01, 2.23, 9.5], [11.81, 2.83, 2.59], [6.83, 3.91, 0.94], [10.77, 3.89, 8.28], [5.42, 5.96, 11.07], [11.14, 9.68, 6.33], [4.16, 11.61, 5.98], [7.71, 1.78, 3.34], [2.4, 8.16, 5.43], [8.68, 4.06, 10.47], [11.41, 6.34, 0.5], [11.76, 9.63, 1.18], [5.52, 1.2, 7.38], [3.43, 9.54, 7.17], [1.62, 7.76, 10.06], [4.24, 0.65, 0.55], [9.03, 10.98, 11.24], [2.09, 0.78, 4.87], [4.11, 7.17, 4.04], [9.76, 6.61, 6.64], [5.86, 8.72, 3.69], [10.6, 9.16, 11.06], [10.49, 2.31, 4.5], [6.62, 1.93, 11.17], [3.73, 4.93, 6.04], [4.74, 5.51, 1.35], [11.51, 4.03, 11.53], [9.19, 4.17, 1.62], [7.48, 6.49, 8.86], [5.67, 8.72, 7.8], [8.45, 4.01, 7.46], [6.75, 6.39, 5.75]]}}, "density": {"method": "It's an input.", "g_per_cm3": 2.3}, "pressure": {"method": "The static pressure at that density, in r²SCAN+rVV10 by our DFT code.", "known_error": "It was within 1.5 GPa of VASP's in 19 films. It depends on the quench, and isn't a prediction of a deposited film's stress.", "gpa": -5.6}, "thermal_conductivity": {"method": "Calculated by the harmonic theory of Allen and Feldman, in r²SCAN+rVV10 without spin, by our plane-wave PAW DFT code. That relaxed the cell's atoms again at its volume, to 0.003 eV/Å, and found its force constants by perturbation theory, at 500 eV and the k-point (¼, ¼, ¼). They were interpolated to 4×4×4 wavevectors. The long-ranged forces of the Born charges are left out in this cell, where the filled and empty levels at that k-point, which may be a defect's, lie within 0.5 eV, and the levels there are smeared by 0.05 eV. A mode's diffusivity sums its couplings to the others by the heat flux, and we gave that sum's delta function a Gaussian's standard deviation of 1.3 meV, which is four spacings of the lower half of the modes. The modes have Bose–Einstein statistics, and the structure is frozen at every temperature. Anharmonicity, the long free paths of sound waves, any electrons' heat and a film's interfaces are left out.", "known_error": "It failed its check, and can read far too low. For 17 films of silicon nitride, silicon and carbon at room temperature, it gave a median 0.7 of the measured value, and 0.4 to 1.0 for eight in ten. It told them apart no better than one constant does. Hydrogenated silicon came out at a third of the measured value, and a bulk diamond-like carbon at under a tenth. Three carbon films read 0.8 to 1.5 at room temperature, and 0.4 to 0.9 at 100 K.", "cautions": ["Some of these results are doubtful; see the notes after them."], "at_300_k_w_per_m_k": 0.691, "along_x_y_and_z_at_300_k_w_per_m_k": [0.571, 0.759, 0.742], "by_temperature_w_per_m_k": {"100 K": 0.359, "150 K": 0.507, "200 K": 0.598, "250 K": 0.654, "300 K": 0.691, "400 K": 0.733, "500 K": 0.755, "600 K": 0.768}, "notes_on_the_results": {"cautions": ["In this cell, halving or doubling the Gaussian changes the value at 100 K by 13%."]}}, "notes_on_the_results": {"remarks": ["1 of the 6 melts ended with crystallites or stacked layers, and is left out.", "The cells that count have small voids, as 2% of their volume lies over 2.5 Å from any atom."]}, "run_times": ["r²SCAN+rVV10 relaxation, perturbation theory and Allen–Feldman sums in our DFT code (100 atoms): 552 s on 16 vCPUs (AMD EPYC)."]}